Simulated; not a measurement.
{"formula": "Mg2Cd3Se5", "space_group": "I-4m2", "property": "point defect", "of": {"defect": "interstitial H"}, "method": {"name": "HSE06 supercell at one k-point, with the atoms held where r²SCAN+rVV10 left them after a search in PBEsol, and corrected for its size", "program": "VASP 6.6.1, with our DFT code for the band gap and the permittivities, and pydefect 0.10.1 for the correction", "known_error": "Hydrogen's levels were 0.09 eV from measured ones on average in eight semiconductors."}, "notes": ["Charges from +1 to −1 were calculated, in a supercell of 50 atoms whose images lie 9.6 Å apart. There, at one mean-value k-point, away from Γ, VASP relaxed eleven defect structures with PBEsol, and then, with r²SCAN+rVV10, the best at each charge that the defect held. A relaxation stops, often at its first step in the second functional, once it is predicted to gain under 4 meV more in the first or 8 meV in the second, and that gain is counted. One that runs out of steps may have up to 50 meV left. The size correction (after Kumagai and Oba) uses a static permittivity of 8.2 to 8.4 by axis.", "Only its likeliest places were calculated, so a lower one may have been missed. Only the nearest neighbours are listed, so longer bonds may be left out.", "The remaining notes are on the crystal's structure and ground state.", "The gap in r²SCAN+rVV10 is typically 20 to 30% too narrow, by our tests."], "values": {"host_band_gap_eV": 2.25, "stable_charges": [1, -1], "transition_levels": [{"charges": "+1/-1", "above_valence_band_eV": 1.81, "below_conduction_band_eV": 0.45}]}, "structure": {"cell": {"a": 4.272, "c": 30.034}, "sites": [["Mg", "4e", 0, 0, 0.4008], ["Cd", "2a", 0, 0, 0], ["Cd", "4e", 0, 0, 0.1984], ["Se", "2c", 0, 0.5, 0.25], ["Se", "4f", 0, 0.5, 0.0518], ["Se", "4f", 0, 0.5, 0.6466]], "relaxed_in": "r²SCAN+rVV10", "starting_structure": "a calculated one, made by putting other elements into a structure from the Materials Project or the Crystallography Open Database and relaxing it with the learned potential PET-OMat"}, "ground_state": {"method": "r²SCAN+rVV10", "program": "our DFT code", "energy_above_hull_meV_per_atom": 12, "magnetic_order": "none"}, "notes_on_the_results": {"notes": ["VASP then ran HSE06 on four of the defect's structures and on the perfect cell, with the atoms held. Those are the states that were stable in r²SCAN or might become so, and the hybrid hasn't tested any other charge. The valence-band top is the perfect cell's highest level, moved by r²SCAN's step from its k-point to the true top, and the gap of 2.3 eV is HSE06's by our DFT code.", "As the Fermi level rises through the gap, the defect's charge goes from +1 to −1. (+1/−1) lies 1.81 eV above the valence-band top and 0.45 eV below the conduction-band bottom. It takes more than one electron at once (negative U), and there the charge 0 lies 0.42 eV higher by a hydrogen-like estimate.", "Counting from the valence-band top, the study from r²SCAN+rVV10's energies, in the same gap, has (+1/−1) at 1.66 eV.", "At a charge of +1, it has 1 Se at 1.49 Å, and one Cd atom has moved 0.7 Å away from it. At a charge of −1, it has 2 Mg at 2.06 Å and 1 Cd at 2.10 Å."]}, "run_times": {"this_property": ["Our DFT code, r²SCAN single point, 2 runs (10 atoms): 13 s (49 k-points) and 19 s (144 k-points) on 4 vCPUs (AMD EPYC).", "Our DFT code, r²SCAN single point with band energies, 2 runs (10 atoms, 49 k-points): 12 s (bands at 3 k-points) and 20 s (bands at 33 k-points) on 4 vCPUs (AMD EPYC).", "Our DFT code, HSE06 single point (10 atoms, 49 k-points): 53 s on 16 vCPUs (AMD EPYC).", "Our DFT code, r²SCAN single point with band energies (10 atoms, 81 k-points, bands at 4 k-points): 10 s on 4 vCPUs (Intel Xeon 6975P-C).", "Our DFT code, r²SCAN DFPT Γ-point phonons, permittivity and Born charges with their ground state (10 atoms, 81 k-points, further k-points of its own for the field's response): 3.2 min on 4 vCPUs (Intel Xeon 6975P-C).", "pydefect, finite-size charge corrections, 17 runs: 2 to 4 s each on 4 vCPUs (AMD EPYC), summing to 44 s.", "Its runs, timed or not, include those on the perfect crystal, and the semilocal search for the defect's structures."]}}